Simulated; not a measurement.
{"formula": "SrTeSe2", "space_group": "Pm", "property": "point defect", "of": {"defect": "interstitial H"}, "method": {"name": "r²SCAN+rVV10 supercell at one k-point, searched from several starting structures in PBEsol, corrected for its size, and set against HSE06's band edges", "program": "VASP 6.6.1, with our DFT code for the band edges and the permittivity, and pydefect 0.10.1 for the correction", "known_error": "Hydrogen's levels were 0.07 eV from measured ones on average in eight semiconductors; formation energies were 0.5 eV off for Schottky and Frenkel pairs, nearly all in halides, and a like calculation of neutral oxygen vacancies was 0.8 eV off."}, "notes": ["Charges from +1 to −1 were calculated, in a supercell of 48 atoms whose images lie 11.5 Å apart. There, at one mean-value k-point, away from Γ, VASP relaxed 14 defect structures with PBEsol, and then, with r²SCAN+rVV10, the best at each charge that the defect held. A relaxation stops, often at its first step in the second functional, once it is predicted to gain under 4 meV more in the first or 8 meV in the second, and that gain is counted. One that runs out of steps may have up to 50 meV left. The size correction (after Kumagai and Oba) uses a static permittivity of 9 to 41 by axis.", "H₂ is taken as no richer than at 1000 K and 1 bar, and all else is at 0 K.", "Only its likeliest places were calculated, so a lower one may have been missed. Only the nearest neighbours are listed, so longer bonds may be left out.", "The remaining notes are on the crystal's structure and ground state.", "Without spin–orbit coupling, a narrow gap in r²SCAN+rVV10 of a compound of Sb, Te, Hg or Tl can be too wide as well as too narrow.", "With spin–orbit coupling a gap in r²SCAN+rVV10 is usually too narrow, so it needn't be nearer the real one than the gap without."], "caution": "Some of these results are doubtful; see the notes after them.", "values": {"host_band_gap_eV": 0.94, "stable_charges": [1, 0], "transition_levels": [{"charges": "+1/0", "above_valence_band_eV": 0.93, "below_conduction_band_eV": 0.01, "kind": "shallow donor"}], "formation_energy_with_fermi_level_at_valence_band_top_eV": {"+1": 0.78, "0": 1.71}, "formation_energy_with_fermi_level_in_mid_gap_eV": 1.24, "growth_for_these_energies": {"favours_the_defect": "most", "chemical_potentials_from_elements_at_0_K_eV": {"H": -0.71}, "in_equilibrium_with": ["H₂ gas at 1000 K and 1 bar"]}}, "structure": {"cell": {"a": 4.434, "b": 7.746, "c": 7.077, "beta": 92.34}, "sites": [["Sr", "1a", 0, 0, 0], ["Sr", "1b", 0.0126, 0.5, 0.3013], ["Te", "1a", 0.2559, 0, 0.4734], ["Te", "1b", 0.3258, 0.5, 0.8731], ["Se", "2c", -0.0094, 0.25, 0.6492], ["Se", "2c", 0.5133, 0.2546, 0.1405]], "relaxed_in": "r²SCAN+rVV10", "starting_structure": "a calculated one from the Alexandria database"}, "ground_state": {"method": "r²SCAN+rVV10", "program": "our DFT code", "energy_above_hull_meV_per_atom": 56, "magnetic_order": "none"}, "notes_on_the_results": {"notes": ["Aligned by the mean electrostatic potential, HSE06's valence-band top lies 0.21 eV below r²SCAN+rVV10's, and its conduction-band bottom 0.14 eV above r²SCAN+rVV10's, whose gap is 0.59 eV with the supercell's settings. These values leave out spin–orbit coupling, which narrows the ground state's gap by 0.12 eV. Unless it is said below, a deep level stays put while those edges move, so its depth changes by that edge's shift.", "The level (+1/0) is shallow: no deeper state of its electron was found by a search that began in PBEsol, and a hydrogen-like model with a calculated band mass of 0.28 free-electron masses binds it by under 0.01 eV.", "At a charge of +1, it has 1 Se at 1.52 Å.", "With the Fermi level at the valence-band top, the formation energy is 2.79 eV at a charge of −1. By these runs that charge is never stable, and in a larger cell the defect may not keep it."]}, "run_times": {"this_property": ["Our DFT code, r²SCAN single point, 2 runs (8 atoms): 14 s (45 k-points) and 21 s (168 k-points) on 4 vCPUs (AMD EPYC).", "Our DFT code, r²SCAN single point with band energies (8 atoms, 90 k-points, bands at 176 k-points): 17 s on 16 vCPUs (AMD EPYC).", "Our DFT code, r²SCAN single point with band energies, 2 runs (8 atoms, 90 k-points): 19 s (bands at 20 k-points) and 25 s (bands at 30 k-points) on 4 vCPUs (AMD EPYC).", "Our DFT code, HSE06 single point with band energies (8 atoms, 72 k-points, bands at 4 k-points): 2.3 min on 16 vCPUs (AMD EPYC).", "Our DFT code, r²SCAN single point with band energies (8 atoms, 84 k-points, bands at 4 k-points): 17 s on 4 vCPUs (Intel Xeon).", "Our DFT code, r²SCAN DFPT Γ-point phonons, permittivity and Born charges with their ground state (8 atoms, 90 k-points, 420-point k-mesh for the density and further k-points of its own for the field's response): 90 s on 16 vCPUs (AMD EPYC).", "pydefect, finite-size charge corrections, 15 runs: 2 s each on 4 vCPUs, summing to 30 s.", "Its runs, timed or not, include those on the perfect crystal, and any on an element, but not those behind its hull of competing phases."]}}